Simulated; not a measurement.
{"what": "The passage of one Au atom through graphene with a four-atom hole (one C and its three neighbours).", "series": ["Metals through graphene with a four-atom hole (one C and its three neighbours) (the metal changes)", "Au through openings in graphene (the opening changes)"], "method": "Plane-wave PAW DFT in our DFT code, with a smooth cutoff about 420 eV, Gaussian smearing of 0.05 eV, a dipole correction and a search for lower electronic states at each minimum and top. Structures, and every value that names no other method, are from r²SCAN+rVV10 on a shifted 2×2 k-mesh, at its own lattice constant. The values of HSE06+rVV10, rev-vdW-DF2, RPBE are single points at those structures, and not their own minima or saddles. HSE06's rVV10 has our DFT code's own fitted damping. RPBE has no dispersion. Each value under energies includes the change that r²SCAN+rVV10 gave on a shifted 4×4 k-mesh. The periodic cell is neutral, with one guest, and the sheet free-standing, with no substrate, metal film or field. Energies are static, with no zero-point or thermal terms, and with collinear spin and no spin–orbit coupling.", "search": "The learned potential PET-MAD-S 1.6 proposed the structures: it dropped the atom on up to ten spots of each face (or of one, where they're alike) and put it at 16 random places in the sheet, all within 3.0 Å of the defect's middle, and relaxed 2 ways through, of which 1 had its minima relaxed in DFT. The minima and tops given here were then relaxed in r²SCAN+rVV10, with every atom free and the cell fixed, the tops by a climbing elastic band. The atom was also dropped into the widest channel in r²SCAN+rVV10 itself. The path is the lowest over all those hops, which may be joined through copies by symmetry. Hops that looked far lower than the highest weren't climbed. No path was tried on which the atom stays behind in place of one of the sheet's, so a lower route may exist. The landings and the path were chosen on the coarser k-mesh. In choosing the deepest minimum, one more within 0.15 eV of the lowest was also compared on the finer one.", "lab_check": "The barriers are unchecked, as we found no measured one for a metal's passage through a known opening. Against related measurements, mostly on supported sheets or bulk crystals, r²SCAN+rVV10 missed two of our marks. Taking a top under the free atom's energy plus 0.3 eV as passable, it gave 4 of 5 reported outcomes (3 of them inferred with DFT's help), but not the only one that was blocked, Au at bilayer silica. For K on graphene it gave a binding 46% (0.46 eV) stronger, and a height just over 7% lower, than those on graphite, against marks of 25% and 7%. It met our marks on 6 bond lengths in graphene's holes (1.2% off on average; 4 are EXAFS fits of N-doped carbon powders) and on adatoms' sites and magnetism (5 of 6 right, but not Co's site).", "known_errors": "The search can miss a lower path or minimum. A second one, with other random starts and twice the effort, moved 5 of 58 random cases' barriers by over 0.1 eV: one down by 0.4 eV (53%), and four up by 8 to 14%. Another learned potential led DFT to a barrier over 0.1 eV lower in 2 of 27 (by 4 to 5%), and to such a deeper minimum in 1 of 28 (by 7% of its binding). Cells about twice as large moved 10 barriers by 0.05 eV on average (1.5% of their mean, but 45% of the smallest), and their binding energies by up to 7%, though the cases that depend most on the k-mesh weren't among them. In 4 cases VASP, on the same structures, differed by up to 0.02 eV in the barrier (at most 8%) and up to 0.13 eV in the binding energy (29% of that one).", "definitions": "A minimum counts if the guest has pulled none of the sheet's atoms from its place and lies within 3.8 Å of the defect's axis, or else only where no other was found. A landing is the lowest such one that an atom dropped from that side relaxed into, which can lie within the sheet, or at which the proposed paths stopped at over 0.5 Å from the middle on that side, if the way from there has the same top. A barrier is the path's top over that landing, so it leaves out the energy to get away again afterwards. The binding energy is the free atom's and the empty sheet's, less that of the deepest minimum that counts, which needn't lie on the path. A height is over the sheet's middle plane, as that lies about the atom. The solid metal is fcc Au.", "empty_sheet": {"cell": "C68", "unstrained_lattice_constant_A": 2.455, "faces_are_alike": true, "widest_straight_channel_radius_to_the_nuclei_A": 2.25, "buckling_A": 0.0, "cell_moment_muB": {"r²SCAN+rVV10": 1.0, "HSE06+rVV10": 1.0, "rev-vdW-DF2": 0.0, "RPBE": 0.0}, "about_the_moments": "On the finer k-mesh r²SCAN+rVV10 gives the cell 1.22 μB, so these moments, and the splitting of any levels, come partly from the coarser one.", "work_function_of_the_upper_face_eV": 4.83, "about": "This is the lowest form that was found from starts near the plain cut. One whose atoms have hopped to other sites could be lower.", "largest_move_as_the_opening_relaxed_A": 0.43}, "free_atom_moment_muB": {"r²SCAN+rVV10": 1.0, "HSE06+rVV10": 1.0, "rev-vdW-DF2": 1.0, "RPBE": 1.0}, "outcome": "From above the atom relaxes as far as it does from below, so no barrier was found on the way in. What holds it back is the depth of its minimum. Another drop stopped further out, at a height of 2.2 Å and 1.2 eV higher in r²SCAN+rVV10, and the hop in from there wasn't climbed. In r²SCAN+rVV10 the opening holds the atom 1.5 eV more tightly than the perfect sheet does, so getting away costs more than passing.", "energies": {"barrier_from_above_eV": {"r²SCAN+rVV10": 0.0}, "binding_energy_eV": {"r²SCAN+rVV10": 2.03, "HSE06+rVV10": 1.76, "rev-vdW-DF2": 1.26, "RPBE": 0.01}, "deepest_minimum_over_the_solid_metal_eV": {"r²SCAN+rVV10": 1.78}, "deepest_minimum_over_an_adatom_on_the_perfect_sheet_eV": {"r²SCAN+rVV10": -1.53, "HSE06+rVV10": -1.46, "rev-vdW-DF2": -0.88, "RPBE": -0.22}}, "agreement": {"binding_energy": "The 4 functionals span 2.02 eV (100% of r²SCAN+rVV10's value), and agree on the sign."}, "landing_from_above": {"height_A": -0.0, "nearest_neighbours_A": {"C": [1.96, 1.97]}, "guest_hirshfeld_moment_muB": 0.04, "guest_bader_charge_e": 0.5, "sheet_bonds_opened": ["C–C from 1.74 to 2.67 Å"], "largest_move_of_a_sheet_atom_A": 0.47, "cell_moment_muB": {"r²SCAN+rVV10": 1.0, "HSE06+rVV10": 1.0, "rev-vdW-DF2": 0.0, "RPBE": 0.28}, "work_function_of_the_upper_face_eV": 4.42}, "structures": {"about": "Cartesian positions in Å, from r²SCAN+rVV10, of the guest and of 24 of the sheet's atoms about its way.", "cell": [[14.728, 0.0, 0.0], [-7.364, 12.755, 0.0], [0.0, 0.0, 14.0]], "empty": ["C -0.87 2.08 0.00", "C -2.41 4.20 0.00", "C -1.16 3.49 0.00", "C 1.37 -1.79 0.00", "C 2.44 -2.75 0.00", "C 2.23 -0.29 0.00", "C 3.61 -0.74 0.00", "C 0.87 2.08 0.00", "C 2.08 1.20 0.00", "C 0.00 4.28 0.00", "C 1.16 3.49 0.00", "C 3.71 -2.14 0.00", "C 3.50 2.02 0.00", "C 2.41 4.20 0.00", "C -3.61 -0.74 0.00", "C -3.71 -2.14 0.00", "C -2.44 -2.76 0.00", "C -2.24 -0.28 0.00", "C -3.50 2.02 0.00", "C -2.09 1.21 0.00", "C -3.61 3.47 0.00", "C 0.00 -4.04 0.00", "C -1.37 -1.79 0.00", "C 0.00 -2.41 0.00"], "landing_from_above": ["Au -0.02 0.64 0.00", "C -1.34 2.09 0.00", "C -2.47 4.22 0.00", "C -1.24 3.48 0.00", "C 1.35 -1.90 0.00", "C 2.47 -2.76 0.00", "C 2.44 -0.17 0.00", "C 3.70 -0.76 0.00", "C 1.33 2.07 0.00", "C 2.47 1.30 0.00", "C 0.00 4.19 -0.01", "C 1.23 3.47 0.00", "C 3.74 -2.16 0.00", "C 3.70 2.07 0.00", "C 2.46 4.21 0.00", "C -3.69 -0.74 0.01", "C -3.73 -2.15 0.00", "C -2.46 -2.76 0.00", "C -2.46 -0.13 0.00", "C -3.72 2.09 0.00", "C -2.50 1.33 0.00", "C -3.70 3.52 0.00", "C 0.01 -4.07 0.00", "C -1.31 -1.93 0.00", "C 0.02 -2.50 0.00"]}, "run_times": ["relaxation with r²SCAN+rVV10 in our DFT code (2 atoms): 4 s on 8 vCPUs (AMD EPYC).", "starting structures, relaxed by the learned potential PET-MAD-S 1.6 (68 atoms): 57 s on 4 vCPUs (AMD EPYC).", "r²SCAN+rVV10 relaxations in our DFT code, with searches for lower electronic states, 25 runs (68 to 69 atoms): 73 to 493 s each on 16 vCPUs (AMD EPYC, Intel Xeon).", "a search for resting places and paths, by the learned potential PET-MAD-S 1.6 (69 atoms): 577 s on 8 vCPUs (AMD EPYC).", "single points in our DFT code, with searches for lower electronic states, by r²SCAN+rVV10, rev-vdW-DF2, RPBE, 4 runs (1 to 69 atoms): 47 to 600 s each on 16 vCPUs (AMD EPYC, AMD EPYC 9755, Intel Xeon).", "HSE06+rVV10 single point in our DFT code, started from r²SCAN+rVV10's, with searches for lower electronic states, 3 runs (1 to 69 atoms): 10 to 45 s each on one H200.", "r²SCAN+rVV10 relaxation of the solid metal in our DFT code (1 atoms): 17 s on 8 vCPUs (AMD EPYC)."]}